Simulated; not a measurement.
{"formula": "K3Cr2P3S12", "space_group": "P2_1/c", "property": "relaxed structure and ground state", "method": {"name": "r²SCAN0", "program": "dft", "in_general": "The crystal is relaxed with density functional theory in a plane-wave PAW code, using r²SCAN0, a hybrid of r²SCAN with a quarter of exact exchange, with spin. DFT starts from a learned potential's guess (PET-MAD or PET-OMat) where that lies near the starting structure, and from the starting structure too where the guess goes far. A few collinear magnetic orders are tried wherever a moment survives, and the relaxation keeps the starting symmetry unless such an order lowers it. All this is at 0 K, for perfectly ordered crystals, without zero-point energy, spin–orbit coupling, a Hubbard U or long-range dispersion forces. Here r²SCAN relaxes each crystal first and searches its magnetic orders. r²SCAN0 then relaxes it again on a coarser k-mesh, and its energy is corrected to the usual mesh by the change that r²SCAN shows between the two. In HSE06, where we tested it, that leaves an error of about 2 meV per atom in an insulator, and up to 20 in a metal. Where both functionals give a crystal no moments and a gap of over 0.15 eV, and r²SCAN shows that the coarser mesh displaces its structure, that is corrected in the same way."}, "values": {"volume_Å3_per_atom": 27.29, "density_g_per_cm3": 2.13, "formation_energy_eV_per_atom": -0.966, "band_gap_eV": 4.04, "least_direct_gap_eV": 4.04, "magnetic_order": "antiferromagnetic", "net_spin_moment_μB_per_formula_unit": 0.0, "largest_atomic_spin_moment_μB": 2.84}, "structure": {"cell": {"a": 9.889, "b": 12.439, "c": 19.391, "beta": 113.74}, "sites": [["K", "4e", 0.2074, 0.119, 0.2083], ["K", "4e", 0.2704, 0.0629, 0.5423], ["K", "4e", 0.3008, 0.0834, 0.8709], ["Cr", "4e", 0.2381, 0.7362, 0.7956], ["Cr", "4e", 0.2271, 0.7229, 0.6071], ["P", "4e", 0.0225, 0.1777, 0.3497], ["P", "4e", 0.2417, 0.7377, 0.4527], ["P", "4e", 0.4841, 0.6378, 0.7528], ["S", "4e", 0.0655, 0.6659, 0.6715], ["S", "4e", 0.0595, 0.6261, 0.0753], ["S", "4e", 0.0824, 0.6084, 0.2533], ["S", "4e", 0.1151, 0.6622, 0.8692], ["S", "4e", 0.1173, 0.6352, 0.4848], ["S", "4e", 0.2392, 0.1711, 0.3867], ["S", "4e", 0.2985, 0.1341, 0.7061], ["S", "4e", 0.3769, 0.6671, 0.4096], ["S", "4e", 0.3847, 0.5672, 0.6492], ["S", "4e", 0.3693, 0.6875, 0.0506], ["S", "4e", 0.3941, 0.7071, 0.2309], ["S", "4e", 0.3959, 0.579, 0.8237]], "relaxed_in": "r²SCAN0", "starting_structure": "a measured one from the Crystallography Open Database", "before_relaxation": {"space_group": "P2_1/c", "cell": {"a": 9.733, "b": 12.061, "c": 19.311, "beta": 112.65}, "sites": [["K", "4e", 0.2, 0.1284, 0.203], ["K", "4e", 0.279, 0.0841, 0.551], ["K", "4e", 0.29, 0.1001, 0.886], ["Cr", "4e", 0.218, 0.7272, 0.781], ["Cr", "4e", 0.2227, 0.7207, 0.6046], ["P", "4e", 0.027, 0.1618, 0.354], ["P", "4e", 0.244, 0.7408, 0.462], ["P", "4e", 0.487, 0.6349, 0.746], ["S", "4e", 0.064, 0.6675, 0.665], ["S", "4e", 0.071, 0.628, 0.067], ["S", "4e", 0.091, 0.607, 0.253], ["S", "4e", 0.103, 0.668, 0.876], ["S", "4e", 0.115, 0.609, 0.474], ["S", "4e", 0.247, 0.1703, 0.387], ["S", "4e", 0.286, 0.123, 0.722], ["S", "4e", 0.358, 0.684, 0.399], ["S", "4e", 0.381, 0.56, 0.64], ["S", "4e", 0.383, 0.679, 0.062], ["S", "4e", 0.395, 0.703, 0.233], ["S", "4e", 0.411, 0.582, 0.832]]}}, "measured": ["The calculation began from the structure of COD 1525826 (Coste et al., Journal of Solid State Chemistry 162, 195, 2001)."], "notes_on_the_results": {"notes": ["Relaxed K₃Cr₂P₃S₁₂: space group P2_1/c, 80 atoms in the primitive cell, 27.29 Å³ per atom, 2.13 g/cm³", "Neighbours: K1 has 8 S at 3.21 to 3.83 Å [1 more S at 4.00 Å]. K2 has 6 S at 3.20 to 3.37 Å. K3 has 6 S at 3.15 to 3.53 Å [1 more S at 4.13 Å]. Cr1 and Cr2 have 6 S at 2.38 to 2.49 Å [CrS₆ octahedron, angles 81 to 104°]. P1, P2 and P3 have 4 S at 1.97 to 2.10 Å. S1 has 1 P at 2.10 Å, 2 Cr at 2.48 and 2.49 Å and 2 K at 3.53 and 3.77 Å. S2, S3, S9 and S12 have 1 P at 2.03 to 2.05 Å, 1 Cr at 2.40 to 2.42 Å (P–S–Cr 88 to 90°) and 2 K at 3.24 to 3.40 Å. S4 has 1 P at 2.03 Å and 1 Cr at 2.40 Å (P–S–Cr 87°). S5 has 1 P at 2.03 Å, 1 Cr at 2.43 Å (P–S–Cr 86°) and 1 K at 3.83 Å. S6 and S7 have 1 P at 1.97 Å and 3 K at 3.15 to 3.41 Å. S8 and S10 have 1 P at 2.03 to 2.04 Å, 1 Cr at 2.38 to 2.40 Å (P–S–Cr 86 to 87°) and 1 K at 3.22 to 3.25 Å. S11 has 1 P at 2.10 Å, 2 Cr at 2.45 and 2.46 Å and 1 K at 3.79 Å. The shortest Cr–Cr distance is 3.62 Å and K–P 3.82 Å.", "DFT ends in this structure both from the starting structure and from a learned potential's guess. Those two relaxations were in r²SCAN, from whose result r²SCAN0 went on.", "Formation energy: −0.966 eV per atom, from bcc K (space group Im-3m), antiferromagnetic bcc Cr (space group Im-3m), black P (space group Cmce; measured enthalpies usually start from red P or else from white P, which lies higher) and orthorhombic S₈ (space group Fddd).", "Magnetism: antiferromagnetic, with no net moment. Spins are parallel out to 3.62 Å, and opposed in all of the Cr1–Cr2 pairs at 6.11 Å and in all of the Cr2–Cr2 pairs at 7.29 Å. The moments within atomic spheres, whose radii are about 0.4 of each atom's shortest bond and so grow with it, are Cr1 ±2.84, Cr2 ±2.84, S1 ±0.05, S11 ±0.05 μB. r²SCAN searched the magnetic orders from 34 collinear starts, and its best with opposed spins was then relaxed in r²SCAN0, as were parallel spins. In r²SCAN0 it lies 1.4 meV per Cr below them. In r²SCAN itself, the best order with opposed spins lies 2.9 meV per Cr below parallel spins.", "r²SCAN had relaxed the crystal to 27.28 Å³ per atom.", "Band gap (r²SCAN0): 4.04 eV, direct, at Γ. On this structure r²SCAN's gap is 2.19 eV, from the zone-boundary point k = (0.5, 0, 0) to Γ, and its least direct gap is 2.20 eV. Here k is in the reciprocal axes of the conventional cell."]}, "run_times": {"this_calculation": ["The learned potential PET-OMat, first guess at the structure, which DFT may not use (80 atoms): 22 s on 4 vCPUs (AMD EPYC).", "r²SCAN single point, 43 runs (80 atoms): from 15 s (4 k-points, light settings) to 2.4 min (24 k-points, spin-polarised) on 16 vCPUs, summing to 31 min.", "r²SCAN relaxation, 2 runs (80 atoms, spin-polarised): 2.2 min (4 k-points, 6 steps) and 2.8 min (6 k-points, 7 steps) on 16 vCPUs (Intel Xeon).", "r²SCAN0 single point, 2 runs (80 atoms, 2 k-points, spin-polarised): 86 s to 2.1 min each on 32 vCPUs (AMD EPYC).", "PBEsol+U single point, 2 runs (80 atoms, 2 k-points, spin-polarised): 20 to 22 s each on 16 vCPUs.", "r²SCAN0 single point, 2 runs (80 atoms, 2 k-points, spin-polarised): 12 to 19 min each on 32 vCPUs (AMD EPYC).", "r²SCAN0 relaxation, 2 runs (80 atoms, 2 k-points, spin-polarised): 4.4 min (7 steps) and 5.2 min (6 steps) on 32 vCPUs (AMD EPYC).", "r²SCAN single point with band energies, 2 runs (80 atoms, 24 k-points, spin-polarised): 4.9 min (bands at 36 k-points) and 5.1 min (bands at 28 k-points) on 16 vCPUs (AMD EPYC).", "r²SCAN0 single point with band energies (80 atoms, 4 k-points, bands at 1 k-point, spin-polarised): 4.8 min on 32 vCPUs (AMD EPYC).", "Together these used 39 vCPU-hours."]}}